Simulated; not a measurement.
{"formula": "Ba2AuZn5", "space_group": "Cmcm", "property": "relaxed structure and formation energy", "method": {"name": "r²SCAN", "program": "dft", "known_error": "On alloys and other crystals with few anions or none in our tests, it missed measured formation enthalpies by 0.05 eV per atom and volumes by 1.5% on average. Its competing phases and elements may have used any of our builds. Put on one zero, their energies agreed within 0.13 meV per atom in nine of ten, but about one magnetic run in fifty ended in another state."}, "notes": ["A learned potential took the relaxation's first steps, and DFT finished it. No distortion of lower symmetry was looked for, except any that an order of spins or orbitals brings, so the crystal may be unstable against one.", "The values with spin–orbit coupling rest on a further run, with no atom moved. All the others leave it out.", "The hull is built from a list of measured and predicted phases of these elements, in the same method. Most of those were relaxed by a learned potential and then loosely by DFT, which in a few left the potential's cell as it was.", "In our tests the cohesive energies of 22 transition metals missed by 0.4 eV per atom on average, and a compound carries its elements' errors in proportion.", "The states at the Fermi level are averaged over about 0.1 eV.", "A label such as Ba1 counts that element's sites, in the structure's order.", "The formation energy is relative to bcc Ba, fcc Au and hcp Zn.", "Our list of phases has no other structure of this formula, so none was compared."], "structure": {"cell": {"a": 4.573, "b": 17.2, "c": 9.598}, "sites": [["Ba", "4a", 0, 0, 0], ["Ba", "4c", 0, 0.1903, 0.25], ["Au", "4c", 0, 0.5499, 0.25], ["Zn", "4c", 0, 0.3936, 0.25], ["Zn", "8f", 0, 0.1849, 0.6182], ["Zn", "8f", 0, 0.3387, 0.5024]], "relaxed_in": "r²SCAN", "before_relaxation": {"source": "a calculated one from the Alexandria database", "space_group": "Cmcm", "cell": {"a": 4.722, "b": 17.379, "c": 9.56}, "sites": [["Ba", "4a", 0, 0, 0], ["Ba", "4c", 0, 0.1971, 0.25], ["Au", "4c", 0, 0.5568, 0.25], ["Zn", "4c", 0, 0.4002, 0.25], ["Zn", "8f", 0, 0.1861, 0.6138], ["Zn", "8f", 0, 0.3423, 0.5078]]}}, "values": {"formation_energy_eV_per_atom": -0.314, "energy_above_hull_meV_per_atom": 78, "cohesive_energy_eV_per_atom": 2.17, "band_gap_eV": 0.0, "states_at_fermi_level_per_eV_per_atom": 0.53, "unenhanced_sommerfeld_coefficient_mJ_per_K2_per_mol_of_atoms": 1.25, "density_g_per_cm3": 7.03, "volume_Å3_per_atom": 23.59, "magnetic_order": "none", "formation_energy_with_spin_orbit_eV_per_atom": -0.314, "band_gap_with_spin_orbit_eV": 0.0, "states_at_fermi_level_with_spin_orbit_per_eV_per_atom": 0.51, "dimensions_of_bonding": 3, "is_polar": false, "nearest_neighbours_Å": {"Zn–Zn": 2.53, "Au–Zn": 2.69, "Ba–Au": 3.33, "Ba–Zn": 3.33}, "neighbours": {"Ba1": "10 Zn (2 at 3.38, 4 at 3.60 and 4 at 3.79 Å) and 4 Au at 3.42 Å", "Ba2": "2 Au at 3.33 Å and 13 Zn at 3.33 to 3.54 Å", "Au": "3 Zn (1 at 2.69 and 2 at 3.05 Å) and 6 Ba (2 at 3.33 and 4 at 3.42 Å)", "Zn1": "6 Zn (2 at 2.60 and 4 at 2.94 Å), 1 Au at 2.69 Å and 5 Ba (1 at 3.50 and 4 at 3.79 Å)", "Zn2": "6 Zn at 2.53 to 2.94 Å and 4 Ba (3 at 3.38 and 1 at 3.54 Å)", "Zn3": "4 Zn (2 at 2.59, 1 at 2.60 and 1 at 2.87 Å), 1 Au at 3.05 Å and 5 Ba (2 at 3.33, 1 at 3.52 and 2 at 3.60 Å)"}, "lowest_mixture_of_other_formulas": [{"formula": "BaZn5", "space_group": "Cmcm", "share_of_atoms": 0.75, "formation_energy_eV_per_atom": -0.26, "structure_is_from": "the Materials Project"}, {"formula": "BaAu", "space_group": "Pnma", "share_of_atoms": 0.25, "formation_energy_eV_per_atom": -0.789, "structure_is_from": "the Materials Project"}], "energy_above_that_mixture_meV_per_atom": 78}, "notes_on_the_results": {"notes": ["No lower state came from starting with parallel spins."]}, "run_times": {"relaxation_and_ground_state": ["The learned potential PET-MAD, first guess at the structure, which DFT may not use (16 atoms): 11 s on 4 vCPUs (Intel Xeon).", "r²SCAN single point, 2 runs (16 atoms): 18 s (80 k-points, light settings) and 25 s (24 k-points, spin-polarised) on 4 vCPUs (AMD EPYC).", "r²SCAN single point, 3 runs (16 atoms): from 11 s (80 k-points, spin-polarised, light settings) to 14 s (270 k-points) on 16 vCPUs (AMD EPYC), summing to 37 s.", "r²SCAN relaxation (16 atoms, 120 k-points, 6 steps): 14 s on 16 vCPUs (AMD EPYC).", "r²SCAN single point with band energies (16 atoms, 108 k-points, bands at 142 k-points): 19 s on 16 vCPUs (AMD EPYC).", "r²SCAN single point with density of states (16 atoms, 60 k-points, 480-point k-mesh for the density of states): 16 s on 16 vCPUs (AMD EPYC).", "r²SCAN+SOC single point with density of states (16 atoms, 60 k-points, 480-point k-mesh for the density of states): 51 s on 16 vCPUs (AMD EPYC).", "Together these used 40 vCPU-minutes."]}}